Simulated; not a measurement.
{"formula": "CrNiAs2", "space_group": "Pnnm", "property": "Bader charges", "method": {"name": "r²SCAN, with Bader's analysis of the density", "program": "our DFT code", "known_error": "In our tests on over 100 crystals, our DFT code's and VASP's mean charges of an element differed by 0.01 e in the median, and by about 0.3 e at most, in perchlorates, where our DFT code's match a calculation with all the electrons."}, "notes": ["A Bader charge is not an oxidation state: in a salt it's usually smaller, and in an alloy it also counts how the atoms share the space.", "Our own script averages the atoms' charges, and gives any maximum of the density on a bond between two like atoms of a non-metal or metalloid to those atoms.", "Electrons between the atoms, as in an electride, count as an atom's unless the density has a maximum there.", "The remaining notes are on the crystal's structure and ground state.", "The crystal's relaxation began in space group Pmn2_1 with 8 atoms in the primitive cell, and ended within 0.03 Å of the higher symmetry of space group Pnnm.", "r²SCAN puts the magnetic metals Cr, Fe and Co too low in energy beside many of their compounds, so one that has been made can seem unstable, most of all where that element is among its competing phases.", "r²SCAN can give a metal moments that are too large, or that the real one lacks, and can choose the wrong order."], "caution": "The crystal's structure or ground state is in some doubt; see the notes after the results.", "values": {"mean_charges_e": {"Cr": 0.98, "Ni": 0.12, "As": -0.55}, "mean_basin_volumes_Å3": {"Cr": 10.6, "Ni": 11.6, "As": 19.9}}, "structure": {"cell": {"a": 5.305, "b": 6.39, "c": 3.655}, "sites": [["Cr", "2a", 0, 0, 0], ["Ni", "2d", 0, 0.5, 0.5], ["As", "4g", 0.2281, 0.3402, 0]], "relaxed_in": "r²SCAN", "starting_structure": "a calculated one from the Open Quantum Materials Database"}, "ground_state": {"method": "r²SCAN", "program": "our DFT code", "energy_above_hull_meV_per_atom": 57, "magnetic_order": "antiferromagnetic"}, "notes_on_the_results": {"notes": ["The remaining notes are on the crystal's structure and ground state.", "In its magnetic order, a distortion shifts atoms by up to 0.09 Å, which is averaged out in the structure that is given."]}, "run_times": {"this_property": ["Our DFT code, r²SCAN single point with Bader charges (32 atoms, 192 k-points, spin-polarised): 6.7 min on 16 vCPUs (AMD EPYC)."]}}